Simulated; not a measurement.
{"formula": "C18H12CuN2O2", "space_group": "P2_1/c", "property": "effective masses", "method": {"name": "r²SCAN+rVV10 without spin–orbit coupling or phonons, as the bare bands' conductivity masses, averaged over each edge's carriers at 300 K", "program": "The DFT code and BoltzTraP2 26.3.1"}, "notes": ["A carrier's mass is the harmonic mean over directions.", "The distance to the next band is the least at one k-point, among the states within 0.1 eV of the edge.", "A density-of-states mass is that of one band with both spins which would hold as many carriers.", "The moments are held in their order, which a real crystal may have lost at 300 K. Another order, even of nearly the same energy, can halve or double a heavy mass.", "Values are capped at 50 mₑ. A heavier mass is only rough, and the interpolation's noise can make it far too light.", "Coordinates of k are in the reciprocal axes of the conventional cell.", "The remaining notes are on the crystal's structure and ground state.", "r²SCAN binds monovalent Cu in oxides too weakly against divalent Cu and the metal, by about 0.1 eV for each Cu atom in our test against measurement. So it makes Cu₂O unstable against CuO and Cu, though the real one is stable.", "Without a U, the gap in r²SCAN+rVV10 of a compound with moments on an open d shell can be several times too narrow.", "r²SCAN+rVV10 can choose the wrong magnetic order, or give one to a crystal that really has none."], "caution": "Some of these results are doubtful; see the notes after them.", "values": {"electron_mass_mₑ": 26, "electron_masses_by_direction_mₑ": {"at 7° from [10−1]": 20, "along b": 28, "at 19° from [101]": 35}, "electron_density_of_states_mass_mₑ": 10, "effective_density_of_conduction_states_at_300_K_per_cm3": 8.4e+20, "conduction_bottom_at": "zone-boundary point k = (0.5, 0, 0)", "distance_to_the_next_conduction_band_of_its_spin_eV": 0.0, "distance_to_the_conduction_bottom_of_the_other_spin_eV": 0.01, "hole_mass_mₑ": 4.6, "hole_masses_by_direction_mₑ": {"at 16° from the normal to the bc plane": 2.1, "along b": 5.7, "at 16° from c": "over 50"}, "hole_density_of_states_mass_mₑ": 6.8, "effective_density_of_valence_states_at_300_K_per_cm3": 4.4e+20, "valence_top_at": "near k = (0.2, 0.25, −0.4)", "distance_to_the_next_valence_band_of_its_spin_eV": 0.0, "distance_to_the_valence_top_of_the_other_spin_eV": 0.05}, "structure": {"cell": {"a": 9.912, "b": 5.032, "c": 15.077, "beta": 119.99}, "sites": [["N", "4e", 0.1225, 0.2271, 0.962], ["H", "4e", 0.0619, 0.0806, 0.8201], ["H", "4e", 0.2297, 0.0989, 0.2925], ["H", "4e", 0.2363, 0.5907, 0.263], ["H", "4e", 0.3899, 0.7292, 0.9305], ["H", "4e", 0.4176, 0.5865, 0.7542], ["H", "4e", 0.4617, 0.576, 0.6076], ["Cu", "2a", 0, 0, 0], ["C", "4e", 0.1323, 0.2267, 0.8778], ["C", "4e", 0.1784, 0.1014, 0.6219], ["C", "4e", 0.2043, 0.0925, 0.5368], ["C", "4e", 0.2282, 0.0928, 0.3638], ["C", "4e", 0.2568, 0.586, 0.1989], ["C", "4e", 0.3047, 0.5963, 0.0297], ["C", "4e", 0.3144, 0.5888, 0.9395], ["C", "4e", 0.358, 0.7293, 0.6927], ["C", "4e", 0.3837, 0.7216, 0.6108], ["O", "4e", 0.0813, 0.2213, 0.121]], "relaxed_in": "r²SCAN+rVV10", "starting_structure": "a measured one from the Crystallography Open Database"}, "ground_state": {"method": "r²SCAN+rVV10", "program": "dft", "energy_above_hull_meV_per_atom": 205, "magnetic_order": "ferromagnetic", "kind_of_order_is_decided_in_this_method": false}, "notes_on_the_results": {"notes": ["Holes, whose edge lies at a point near k = (0.2, 0.25, −0.4): 2.13 mₑ at 16° from the normal to the bc plane, 5.73 along b and 88 at 16° from c, with a harmonic mean of 4.57. Their density-of-states mass, that of one band with both spins which would hold as many carriers as all their valleys do, is 6.76 mₑ. At the edge's own wavevector, the next band of its spin lies 0.17 eV lower. Among the states within 0.1 eV of the edge, that vertical distance falls to zero. The other spin's edge lies about 0.05 eV lower.", "A check of the slopes at some points suggests that the interpolation makes the holes about 8% too heavy.", "The remaining notes are on the crystal's structure and ground state.", "The magnetic order is undecided, since the lowest states are too close to rank with confidence."], "on_the_method": {"known_error": "We have no test on magnets or on crystals of molecules or on bands as narrow as its electrons' and holes', whose masses depend strongly on the functional, and whose real carriers often hop as small polarons."}}, "run_times": {"this_property": ["r²SCAN+rVV10 single point with band energies, 7 runs (70 atoms, 60 k-points, spin-polarised): from 36 s (bands at 28 k-points) to 3.1 min (bands at 260 k-points) on 16 vCPUs, summing to 13 min.", "BoltzTraP2, band interpolation and Boltzmann transport (70 atoms, 17 bands, 713 irreducible k-points): 19 s on 4 vCPUs (AMD EPYC).", "Together these used 3.6 vCPU-hours."]}}